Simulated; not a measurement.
{"formula": "NaAlO2", "space_group": "P4_12_12", "property": "effective masses", "method": {"name": "r²SCAN without spin–orbit coupling or phonons, as the bare bands' conductivity masses, averaged over each edge's carriers at 300 K", "program": "The DFT code and BoltzTraP2 26.3.1", "known_error": "We have no test on bands as narrow as its holes', whose masses depend strongly on the functional, and whose real carriers often hop as small polarons, while in our tests the electrons' masses of 12 semiconductors were 8% off HSE06's."}, "notes": ["A carrier's mass is the harmonic mean over directions.", "The distance to the next band is the least at one k-point, among the states within 0.1 eV of the edge.", "A density-of-states mass gives the effective density of states at 300 K, and can lie under the conductivity mass where a band isn't parabolic.", "The remaining notes are on the crystal's structure and ground state.", "The gap in r²SCAN is typically 20 to 30% too narrow, by our tests."], "structure": {"cell": {"a": 5.308, "c": 7.055}, "sites": [["Na", "4a", 0.2069, 0.2069, 0], ["Al", "4a", 0.8092, 0.8092, 0], ["O", "8b", 0.1336, 0.7702, 0.9523]], "relaxed_in": "r²SCAN", "starting_structure": "a calculated one from the Materials Cloud three-dimensional crystals database, as copied in the data set Massive Atomic Diversity"}, "values": {"electron_mass_mₑ": 0.45, "electron_density_of_states_mass_mₑ": 0.44, "effective_density_of_conduction_states_at_300_K_per_cm3": 7.4e+18, "conduction_bottom_at": "Γ", "distance_to_the_next_conduction_band_eV": 3.15, "hole_mass_mₑ": 3.4, "hole_masses_by_direction_mₑ": {"in the ab plane": 3.8, "along c": 2.8}, "hole_density_of_states_mass_mₑ": 3.0, "effective_density_of_valence_states_at_300_K_per_cm3": 1.3e+20, "valence_top_at": "Γ", "distance_to_the_next_valence_band_eV": 0.32}, "ground_state": {"method": "r²SCAN", "program": "dft", "energy_above_hull_meV_per_atom": 0, "magnetic_order": "none"}, "run_times": {"this_property": ["r²SCAN single point with band energies, 2 runs (16 atoms, 54 k-points): 9 s (bands at 39 k-points) and 11 s (bands at 19 k-points) on 4 vCPUs (AMD EPYC).", "r²SCAN single point with band energies, 4 runs (16 atoms, 54 k-points): from 11 s (bands at 131 k-points) to 17 s (bands at 320 k-points) on 16 vCPUs (AMD EPYC), summing to 55 s.", "BoltzTraP2, band interpolation and Boltzmann transport (16 atoms, 5 bands, 337 irreducible k-points): 9 s on 4 vCPUs (Intel Xeon).", "Together these used 17 vCPU-minutes."]}}